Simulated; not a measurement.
{"formula": "Na2CuP4O12", "space_group": "C2/c", "property": "relaxed structure and formation energy", "method": {"name": "r²SCAN", "program": "dft", "known_error": "On oxides and halides in our tests, it missed measured formation enthalpies by 0.07 eV per atom and volumes by 1% on average. Its competing phases and elements may have used any of our builds. Put on one zero, their energies agreed within 0.13 meV per atom in nine of ten, but about one magnetic run in fifty ended in another state."}, "notes": ["A learned potential took the relaxation's first steps, and DFT finished it. No distortion of lower symmetry was looked for, except any that an order of spins or orbitals brings, so the crystal may be unstable against one.", "The hull is built from a list of measured and predicted phases of these elements, in the same method. Most of those were relaxed by a learned potential and then loosely by DFT, which in a few left the potential's cell as it was.", "In our tests the cohesive energies of 22 transition metals missed by 0.4 eV per atom on average, and a compound carries its elements' errors in proportion.", "A label such as P1 counts that element's sites, in the structure's order.", "The formation energy is relative to bcc Na, fcc Cu, black P (measured enthalpies usually start from red P or else from white P, which lies higher) and O₂ molecules.", "Our list of phases has no other structure of this formula, so none was compared.", "r²SCAN can choose the wrong magnetic order, or give one to a crystal that really has none."], "caution": "Some of these results are doubtful; see the notes after them.", "structure": {"cell": {"a": 9.408, "b": 13.348, "c": 7.767, "beta": 95.4}, "sites": [["Na", "8f", 0.1743, 0.1426, 0.1955], ["Cu", "4e", 0, 0.6378, 0.25], ["P", "8f", 0.1041, 0.1555, 0.6232], ["P", "8f", 0.1385, 0.4264, 0.1765], ["O", "4e", 0, 0.379, 0.25], ["O", "4e", 0, 0.896, 0.25], ["O", "8f", 0.0496, 0.138, 0.4413], ["O", "8f", 0.1226, 0.462, 0.6597], ["O", "8f", 0.1351, 0.2611, 0.6843], ["O", "8f", 0.1737, 0.3674, 0.0253], ["O", "8f", 0.2444, 0.0897, 0.6616]], "relaxed_in": "r²SCAN", "before_relaxation": {"source": "a measured one from the Crystallography Open Database", "space_group": "C2/c", "cell": {"a": 9.398, "b": 13.304, "c": 7.717, "beta": 95.62}, "sites": [["Na", "8f", 0.1718, 0.1442, 0.1938], ["Cu", "4e", 0, 0.6373, 0.25], ["P", "8f", 0.105, 0.1552, 0.6244], ["P", "8f", 0.1369, 0.4262, 0.1745], ["O", "4e", 0, 0.3795, 0.25], ["O", "4e", 0, 0.8945, 0.25], ["O", "8f", 0.0519, 0.1365, 0.4437], ["O", "8f", 0.12, 0.463, 0.6573], ["O", "8f", 0.1344, 0.2614, 0.6844], ["O", "8f", 0.17, 0.3658, 0.0235], ["O", "8f", 0.2451, 0.0903, 0.6653]]}}, "values": {"formation_energy_eV_per_atom": -2.209, "energy_above_hull_meV_per_atom": 0, "cohesive_energy_eV_per_atom": 5.03, "band_gap_eV": 1.88, "gap_is_direct": true, "least_direct_gap_eV": 1.88, "density_g_per_cm3": 2.91, "volume_Å3_per_atom": 12.78, "magnetic_order": "ferromagnetic", "kind_of_order_is_decided_in_this_method": false, "net_moment_μB_per_formula_unit": 1.0, "dimensions_of_bonding": 3, "is_polar": false, "nearest_neighbours_Å": {"P–O": 1.48, "Cu–O": 1.94, "Na–O": 2.27}, "neighbours": {"Na": "7 O (5 at 2.27 to 2.54 and 2 at 3.19 to 3.28 Å) and 1 Cu at 3.05 Å [2 more O at 3.60 to 3.69 Å]", "Cu": "6 O (2 at 1.94, 2 at 1.95 and 2 at 2.57 Å)", "P1 and P2": "4 O at 1.48 to 1.61 Å", "O1 and O2": "2 P at 1.60 to 1.61 Å (129 to 133° apart)", "O3": "1 P at 1.48 Å and 2 Na at 2.27 and 2.33 Å", "O4 and O5": "1 P at 1.50 to 1.51 Å, 1 Cu at 1.94 to 1.95 Å (P–O–Cu 128 to 135°) and 1 Na at 2.33 to 2.54 Å", "O6": "1 P at 1.48 Å, 1 Na at 2.34 Å and 1 Cu at 2.57 Å", "O7": "2 P at 1.59 and 1.61 Å (136° apart) and 1 Na at 3.19 Å"}, "shortest_distances_of_other_pairs_Å": {"Na–P": 3.43, "Na–Na": 3.46}, "lowest_mixture_of_other_formulas": [{"formula": "NaCuP3O9", "space_group": "P2_12_12_1", "share_of_atoms": 0.737, "formation_energy_eV_per_atom": -2.132, "structure_is_from": "the Materials Project"}, {"formula": "NaPO3", "space_group": "P-1", "share_of_atoms": 0.263, "formation_energy_eV_per_atom": -2.407, "structure_is_from": "the Materials Project"}], "energy_above_that_mixture_meV_per_atom": -4}, "measured": ["Measured at an unlisted temperature: a = 9.398 Å, b = 13.304 Å, c = 7.717 Å and β = 95.62° (Laügt et al., Acta Crystallographica B 28, 2721, 1972; COD 2107408). The relaxed volume is 1.1% larger. In the measured cell, the relaxed fractional coordinates put every atom within 0.05 Å of its measured place.", "Measured: volume 12.63 Å³/atom (diffraction)."], "notes_on_the_results": {"notes": ["The lowest orders that were compared lie within 1 meV per magnetic atom of each other, so in this method the crystal would order only below about 10 K, if at all, unless other pairs of spins couple more strongly.", "Through its 7 O, Na shares a face with 1 Cu, edges with 2 Na and 1 P, and corners with 1 Cu and 6 P. Through its 6 O, Cu shares faces with 2 Na, and corners with 2 Na and 6 P. Through its 4 O, P1 shares corners with 4 Na, 1 Cu and 2 P (P–O–P 129 to 136°). Through its 4 O, P2 shares an edge with 1 Na, and corners with 2 Na, 2 Cu and 2 P (P–O–P 133 to 136°).", "The relaxed crystal is itself among the listed phases, one from the Materials Project, and the Materials Project or the COD lists a sample in its space group.", "The magnetic order is undecided, since the lowest states are too close to rank with confidence.", "The band gap is direct, at Γ. Both edges of the gap belong to the minority spin.", "Without a U, the gap in r²SCAN of a compound with moments on an open d shell can be several times too narrow."]}, "run_times": {"relaxation_and_ground_state": ["The learned potential PET-MAD, first guess at the structure, which DFT may not use (38 atoms): 19 s on 4 vCPUs (AMD EPYC).", "r²SCAN single point, 16 runs (spin-polarised): from 11 s (38 atoms, 24 k-points, light settings) to 58 s (38 atoms, 80 k-points) on 16 vCPUs (AMD EPYC), summing to 5.6 min.", "r²SCAN single point (38 atoms, 3×3×3 k-mesh, light settings): 15 s on 4 vCPUs (AMD EPYC).", "r²SCAN relaxation (38 atoms, 3×3×3 k-mesh, spin-polarised, 10 steps): 30 s on 16 vCPUs (AMD EPYC).", "r²SCAN single point with band energies, 2 runs (38 atoms, 80 k-points, spin-polarised): 30 s (bands at 5 k-points) and 71 s (bands at 68 k-points) on 16 vCPUs (AMD EPYC).", "Together these used 2.1 vCPU-hours."]}}